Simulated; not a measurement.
{"formula": "Y4NiTeSe2", "space_group": "P2/m", "property": "band gap", "method": {"name": "HSE06, without phonons or spin–orbit coupling", "program": "dft", "known_error": "In our tests HSE06 closed several narrow gaps, of up to 0.3 eV, and an optical one of 0.75 eV. A zero can also be false where the real crystal has a lower symmetry."}, "notes": ["The calculation keeps the crystal's symmetry, so it could miss a gap that needs orbitals or charges to order, or atoms to pair."], "values": {"band_gap_eV": 0.0, "band_gap_with_spin_orbit_eV": null}, "structure": {"cell": {"a": 7.206, "b": 4.011, "c": 7.255, "beta": 108.41}, "sites": [["Y", "2m", 0.2528, 0, 0.774], ["Y", "2n", 0.2295, 0.5, 0.2182], ["Ni", "1a", 0, 0, 0], ["Te", "1f", 0, 0.5, 0.5], ["Se", "1e", 0.5, 0.5, 0], ["Se", "1g", 0.5, 0, 0.5]], "relaxed_in": "r²SCAN+rVV10", "starting_structure": "a calculated one from the Alexandria database"}, "ground_state": {"method": "r²SCAN+rVV10", "program": "dft", "energy_above_hull_meV_per_atom": 97, "band_gap_eV": 0.0, "band_gap_with_spin_orbit_eV": 0.0, "magnetic_order": "none"}, "notes_on_the_results": {"notes": ["HSE06 with spin–orbit coupling wasn't run, since so plain a metal would have no gap with it either."]}, "run_times": {"this_property": ["HSE06 single point with band energies (8 atoms, 80 k-points, bands at 11 k-points): 41 s on 16 vCPUs (AMD EPYC).", "HSE06 single point (8 atoms, 80 k-points): 19 s on 16 vCPUs (AMD EPYC).", "Together these used 16 vCPU-minutes."]}}